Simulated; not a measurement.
{"formula": "Ca8Bi5P", "space_group": "I-4", "property": "electric field gradients and quadrupole couplings", "method": {"name": "r²SCAN+rVV10", "program": "dft", "known_error": "In our tests on 74 crystals, 83 quadrupole couplings of various elements lay typically 10% from the measured ones, and within 25% four times in five, though small ones can be far off."}, "notes": ["The gradients are for atoms at rest. Vzz is the tensor's principal value of largest size. A coupling is the size of eQVzz/h, for the isotope's tabulated quadrupole moment Q (Stone, IAEA, INDC(NDS)-0833, 2021, and for Bi arXiv:2503.19488). A site's number counts its element's sites in the structure's order. The gradients are calculated with harder PAW data than usual, which can change the gradients at elements other than Bi by about a tenth.", "Spin–orbit coupling is left out, which can move the gradients at and beside Bi. In our tests it moved some heavy elements' by next to nothing, and Bi's in Bi₂Se₃ by over half."], "caution": "Some of these results are doubtful; see the notes after them.", "values": {"sites": {"Ca1": {"Vzz_1e21_V_per_m2": 0.96, "asymmetry": 0.43, "isotope": "43Ca", "quadrupole_coupling_size_MHz": 0.943, "highest_NQR_line_MHz": 0.198}, "Ca2": {"Vzz_1e21_V_per_m2": -0.71, "asymmetry": 0.58, "isotope": "43Ca", "quadrupole_coupling_size_MHz": 0.698, "highest_NQR_line_MHz": 0.144}, "Bi1": {"Vzz_1e21_V_per_m2": 17.2, "asymmetry": 0.0, "Vzz_axis": "along c", "isotope": "209Bi", "quadrupole_coupling_size_MHz": 176, "highest_NQR_line_MHz": 29.3}, "Bi2": {"Vzz_1e21_V_per_m2": -22.4, "asymmetry": 0.86, "Vzz_axis": "at 26° to its shortest bond (to Ca)", "isotope": "209Bi", "quadrupole_coupling_size_MHz": 228, "highest_NQR_line_MHz": 35.7}, "P": {"Vzz_1e21_V_per_m2": 2.13, "asymmetry": 0.0}}}, "structure": {"cell": {"a": 9.409, "c": 9.526}, "sites": [["Ca", "8g", 0.0694, 0.197, 0.3023], ["Ca", "8g", 0.074, 0.3307, 0.9612], ["Bi", "2a", 0, 0, 0], ["Bi", "8g", 0.1216, 0.2521, 0.6316], ["P", "2c", 0, 0.5, 0.25]], "relaxed_in": "r²SCAN+rVV10", "starting_structure": "a calculated one from the Alexandria database"}, "ground_state": {"method": "r²SCAN+rVV10", "program": "dft", "energy_above_hull_meV_per_atom": 35, "magnetic_order": "none"}, "notes_on_the_results": {"notes": ["By Löwdin's projections, Bi1's p orbital along the axis of Vzz holds 1.32 electrons, and the two across it 1.36 each on average; Bi2's p orbital along the axis of Vzz holds 1.41 electrons, and the two across it 1.34 each on average. These counts move charge from anions to cations, so they compare only between sites with like neighbours, and to about 0.03 electron. In our tests an imbalance of under 0.2 electron followed the gradient poorly.", "At Ca1, Ca2 and P, a coarser mesh of k-points may change the gradient by up to a quarter, or by 0.04 × 10²¹ V/m² where it is small.", "Where the asymmetry is near 1, Vzz's sign and axis say little.", "The remaining notes are on the crystal's structure and ground state.", "The ground state's Fermi level lies about 0.7 eV below a gap of about 1.2 eV, with 2 holes between them for every 14 atoms.", "Spin–orbit coupling takes the ground state's density of states at the Fermi level from 0.60 to 0.35 per eV per atom. So large a change may come from a sharp peak, and is then unreliable."]}, "run_times": {"this_property": ["r²SCAN+rVV10 single point with electric field gradients, 2 runs (14 atoms, 800 eV cutoff): 38 s (6×6×6 k-mesh) and 71 s (500 k-points) on 16 vCPUs (AMD EPYC).", "r²SCAN+rVV10 single point (14 atoms, 6×6×6 k-mesh): 24 s on 16 vCPUs (AMD EPYC).", "Together these used 35 vCPU-minutes."]}}